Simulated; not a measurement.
{"formula": "CaLa2N", "space_group": "R-3m", "property": "plasma frequency and Fermi velocity", "method": {"name": "r²SCAN+rVV10", "program": "The DFT code and BoltzTraP2 26.3.1", "known_error": "In our tests on 28 metals, its plasma frequencies missed the measured ones by 13% in the median and were mostly too high, most of all in the magnets Fe and FeSn, at 1.7 and 2.6 times the measured."}, "notes": ["BoltzTraP2 interpolated the bands from 728 irreducible k-points. The sums over the Fermi surface are at 300 K, without spin–orbit coupling. The plasma frequency is Drude's, unscreened. All electrons are taken to have one mean free path λ, which isn't calculated. Correlations that make electrons heavier are left out.", "These are the figures of the magnetic order that is given, and can change much with that order.", "The remaining notes are on the crystal's structure and ground state.", "r²SCAN+rVV10 can give a metal moments that are too large, or that the real one lacks, and can choose the wrong order."], "caution": "The crystal's structure or ground state is in some doubt; see the notes after the results.", "structure": {"cell": {"a": 3.782, "c": 29.115}, "sites": [["Ca", "3a", 0, 0, 0], ["La", "6c", 0, 0, 0.2146], ["N", "3b", 0, 0, 0.5]], "relaxed_in": "r²SCAN+rVV10", "starting_structure": "a calculated one from the Alexandria database"}, "values": {"plasma_frequency_eV": 1.59, "rms_fermi_velocity_1e5_m_per_s": 1.99, "resistivity_times_mean_free_path_1e-16_ohm_m2": 43.4, "lowest_plasma_frequency_eV": 1.11, "highest_plasma_frequency_eV": 1.79, "resistivity_times_mean_free_path_along_best_axis_1e-16_ohm_m2": 36.2, "resistivity_times_mean_free_path_along_worst_axis_1e-16_ohm_m2": 72.2}, "ground_state": {"method": "r²SCAN+rVV10", "program": "dft", "energy_above_hull_meV_per_atom": 46, "magnetic_order": "antiferromagnetic"}, "notes_on_the_results": {"notes": ["The plasma frequency is 1.79 eV in the ab plane and 1.11 along c, with a root mean square of 1.59. On their own k-mesh, these sums have 0.74 states per eV and atom at the Fermi level.", "The resistivity times λ is 36.2 × 10⁻¹⁶ Ω m² in the ab plane and 72.2 along c, with a harmonic mean of 43.4.", "The remaining notes are on the crystal's structure and ground state.", "Another structure of this formula, one from Alexandria in space group P-3m1, lies 6 meV per atom below the crystal."]}, "run_times": {"this_property": ["r²SCAN+rVV10 single point with band energies, 7 runs (8 atoms, 1,323 k-points, spin-polarised): from 64 s (bands at 40 k-points) to 2.6 min (bands at 728 k-points) on 16 vCPUs, summing to 13 min.", "BoltzTraP2, band interpolation and Boltzmann transport, 4 runs (8 atoms): from 4 s (14 bands, 40 irreducible k-points) to 7 s (16 bands, 728 irreducible k-points) on 4 vCPUs (AMD EPYC), summing to 21 s.", "Together these used 3.6 vCPU-hours."]}}